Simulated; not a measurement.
{"formula": "Dy2O3", "space_group": "C2/m", "property": "Bader charges", "method": {"name": "r²SCAN, with Bader's analysis of the density", "program": "our DFT code", "known_error": "In our tests on ten compounds of lanthanides with 4f in the core, our DFT code's charge on the lanthanide was 0.03 to 0.08 e higher than VASP's, and no other element's differed by more."}, "notes": ["Sites are numbered by element in the order of the structure's list, and are given only where an element's atoms differ by 0.05 e or more.", "A Bader charge is not an oxidation state: in a salt it's usually smaller, and in an alloy it also counts how the atoms share the space.", "Our own script averages the atoms' charges, and gives any maximum of the density on a bond between two like atoms of a non-metal or metalloid to those atoms.", "The remaining notes are on the crystal's structure and ground state.", "Dy is calculated as trivalent, with its 4f electrons held in the core, so their moment and levels are left out. Its PAW file is pslibrary's, regenerated with an added f projector that was set by agreement with VASP.", "The gap in r²SCAN is usually too narrow, but the 4f levels that are left out, above all Pr's and Tb's, can really lie inside a wide gap, and make the real one narrower still."], "caution": "The crystal's structure or ground state is in some doubt; see the notes after the results.", "values": {"mean_charges_e": {"Dy": 2.15, "O": -1.43}, "charges_of_unlike_sites_e": {"O1": -1.48, "O2": -1.42, "O3": -1.43, "O4": -1.42, "O5": -1.45}, "mean_basin_volumes_Å3": {"Dy": 13.4, "O": 13.8}}, "structure": {"cell": {"a": 13.91, "b": 3.486, "c": 8.596, "beta": 100.07}, "sites": [["Dy", "4i", 0.135, 0, 0.487], ["Dy", "4i", 0.1907, 0, 0.1373], ["Dy", "4i", 0.4669, 0, 0.1869], ["O", "2a", 0, 0, 0], ["O", "4i", 0.0287, 0, 0.6564], ["O", "4i", 0.2941, 0, 0.3764], ["O", "4i", 0.3251, 0, 0.0299], ["O", "4i", 0.3721, 0, 0.7175]], "relaxed_in": "r²SCAN", "starting_structure": "a calculated one from the Open Quantum Materials Database"}, "ground_state": {"method": "r²SCAN", "program": "our DFT code", "energy_above_hull_meV_per_atom": 27, "magnetic_order_without_4f_moments": "none"}, "notes_on_the_results": {"notes": ["The remaining notes are on the crystal's structure and ground state.", "The crystal lies 27 meV per atom above another structure of this formula, one from the Materials Project in space group Ia-3."]}, "run_times": {"this_property": ["Our DFT code, r²SCAN single point with Bader charges (15 atoms, 225 k-points): 7 s on 16 vCPUs (AMD EPYC)."]}}